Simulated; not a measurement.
{"formula": "ZnFeO(BO3)", "space_group": "Pmc2_1", "property": "band gap and magnetic moments under pressure", "method": {"name": "r²SCAN+U (U = 2.5 eV on Fe), from cells of slightly less and more volume with the shape and atoms relaxed, at 0 K", "program": "dft", "known_error": "In our tests of r²SCAN on nine mostly stiff crystals without moments, the gap's dE/d ln V was on average 1.0 eV from the measured one and its dE/dP 7 meV per GPa, though a soft crystal's error per GPa can be many times that, and those tests say nothing of a magnet's slopes."}, "notes": ["The remaining notes are on the crystal's structure and ground state.", "In our tests on oxides, the gap in r²SCAN with a U missed measured ones by 0.5 eV on average, and was about as often too wide as too narrow.", "r²SCAN+U can choose the wrong magnetic order, or give one to a crystal that really has none."], "caution": "Some of these results are doubtful; see the notes after them.", "values": {"gap_slope_with_pressure_meV_per_GPa": 4.4, "gap_slope_with_log_volume_eV": -0.73, "least_direct_gap_slope_with_log_volume_eV": -0.54, "log_moment_slope_with_log_volume": 0.08, "hydrostatic_bulk_modulus_GPa": 167}, "structure": {"cell": {"a": 3.133, "b": 9.369, "c": 9.255}, "sites": [["Zn", "2a", 0, 0.0572, 0], ["Zn", "2a", 0, 0.316, 0.484], ["Fe", "2b", 0.5, 0.1767, 0.717], ["Fe", "2b", 0.5, 0.4448, 0.2049], ["B", "2a", 0, 0.3733, 0.9355], ["B", "2b", 0.5, 0.1301, 0.2621], ["O", "2a", 0, 0.1324, 0.6008], ["O", "2a", 0, 0.2437, 0.8686], ["O", "2a", 0, 0.3841, 0.0845], ["O", "2a", 0, 0.4995, 0.8561], ["O", "2b", 0.5, 0.0036, 0.3414], ["O", "2b", 0.5, 0.1272, 0.1164], ["O", "2b", 0.5, 0.2619, 0.3333], ["O", "2b", 0.5, 0.3692, 0.6265]], "relaxed_in": "r²SCAN+U (U = 2.5 eV on Fe)", "starting_structure": "a calculated one from the Alexandria database"}, "ground_state": {"method": "r²SCAN+U", "program": "dft", "energy_above_hull_meV_per_atom": 43, "band_gap_eV": 2.0, "magnetic_order": "antiferromagnetic"}, "notes_on_the_results": {"notes": ["With 2% less and more volume (steps of 0.02 in ln V), and the shape and atoms relaxed, in the same magnetic order, the pressure changes by +3.51 and −3.19 GPa, which is a bulk modulus of 167 GPa. Each 1% of volume changes a by 0.50%, b by 0.20% and c by 0.30%.", "The r²SCAN+U gap changes by +14 meV when squeezed and by −15 meV when stretched, so dE/d ln V is −0.73 eV and dE/dP is 4.4 meV per GPa.", "The least direct gap changes by +11 meV when squeezed and by −11 meV when stretched, so its dE/d ln V is −0.54 eV and its dE/dP is 3.3 meV per GPa.", "The integral of the spin density's size, which is 0.65 μB per atom, changes by −0.16% when squeezed and by +0.15% when stretched, so d ln m/d ln V is 0.08.", "A slope of under 1 eV in the volume is within the method's error, so even its sign is unsure."]}, "run_times": {"this_property": ["r²SCAN+U relaxation in a fixed cell, 6 runs (56 atoms, 72 k-points, spin-polarised): from 43 s (2 steps) to 2.4 min (6 steps) on 16 vCPUs, summing to 9.5 min.", "r²SCAN+U single point with band energies, 3 runs (56 atoms, 72 k-points, spin-polarised): from 49 s to 2.7 min (both of those: bands at 53 k-points) on 16 vCPUs, summing to 5.2 min.", "Together these used 3.9 vCPU-hours."]}}